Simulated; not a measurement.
{"formula": "CaCd2", "space_group": "P6_3/mmc", "property": "orbital make-up of the electronic states", "method": {"name": "r²SCAN, with Löwdin's projections of the states", "program": "our DFT code", "known_error": "In our tests on 61 crystals, our DFT code and VASP agreed within 0.05 eV on a centre and 1 point on a share nine times in ten, but another choice of orbitals often changes a share by 10 to 60% of itself, and typically moves a centre by 0.1 eV, or by 0.3 for an early metal's d and 0.7 for a metal's p."}, "notes": ["Our DFT code projects the states on free atoms' orbitals, made orthogonal by Löwdin's method, and our own script averages over energy, so counts and shares are approximate.", "A shell's centre is the mean energy of the middle 80% of its filled states, over all its element's atoms, and its marks are the means around their 10% and 90% points. Its count includes its share of the bonds, so a formally empty shell has one too.", "In our tests against measurement (in arXiv:1505.05245 and arXiv:2007.11150), r²SCAN put the d states of Zn and Cd 1.6 to 3.2 eV too high.", "Energies are from the Fermi level, and states are counted down to −17 eV. A shell may have gaps between its marks, so its centre is a mean and needn't be a level. Weight in a distant band can pull a mark far out, and the centre too.", "Densities of states are of both spins, and are converged to about 5%, except beside narrow peaks and in dips. Those at the Fermi level are averaged over about 0.1 eV, so beside a steep edge they take in its tail.", "The empty d shell of Ca is projected on for the shares, and not for the counts.", "The d shell of Ca is wide enough to take in part of the neighbours' states, so its weight at the Fermi level can be too high."], "caution": "Some of these results are doubtful; see the notes after them.", "structure": {"cell": {"a": 5.991, "c": 9.611}, "sites": [["Ca", "4f", "1/3", "2/3", 0.0601], ["Cd", "2a", 0, 0, 0], ["Cd", "6h", 0.83, 0.66, 0.25]], "relaxed_in": "r²SCAN", "starting_structure": "a calculated one from the Materials Project"}, "values": {"filled_shells": {"Cd 4d": {"electrons_per_atom": 10.0, "centre_eV": -9.09, "lower_mark_eV": -9.7, "upper_mark_eV": -8.6}}, "states_at_the_fermi_level_per_eV_per_atom": 0.42, "mean_states_per_eV_per_atom_in_ranges_from_the_fermi_level": {"−1.5 to 0 eV": 0.46, "−0.3 to 0 eV": 0.51, "0 to 0.3 eV": 0.38, "0 to 1.5 eV": 0.49}, "shares_at_the_fermi_level_percent": {"Ca 3d": 40, "Cd 4d": 1, "the rest": 59}, "states_at_the_fermi_level_per_eV_per_atom_of_its_element": {"Ca 3d": 0.51, "Cd 4d": 0.006}}, "ground_state": {"method": "r²SCAN", "program": "our DFT code", "energy_above_hull_meV_per_atom": 0, "magnetic_order": "none"}, "notes_on_the_results": {"notes": ["Within 1.5 eV of the Fermi level the density of states, per eV and atom and averaged over about 0.1 eV, is highest (0.74) at the upper end of that range. Within 1.5 eV of the Fermi level it is lowest (0.31) at −1.40 eV.", "The rest of the states lies in shells that aren't named, such as most elements' outer s, or in no orbital, as between the atoms. At the Fermi level it is so large that the named shells are a poor description. Most metals' empty p shells aren't projected on, so their neighbours' counts and shares take in part of that weight."]}, "run_times": {"this_property": ["Our DFT code, r²SCAN single point with density of states, 2 runs (12 atoms, 196 k-points, 1,183-point k-mesh for the density of states): 18 to 22 s each on 16 vCPUs (AMD EPYC).", "Of these, the runs added for the analysis of the shells (methods run: r²SCAN) used 5.9 vCPU-minutes.", "Of these, the runs added for the analysis of the Fermi level (methods run: r²SCAN) used 4.8 vCPU-minutes.", "A calculation may also rest on runs that weren't added for it."]}}